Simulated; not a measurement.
{"formula": "Na2ReBr6", "space_group": "R-3", "property": "refractive index and optical absorption", "method": {"name": "r²SCAN+rVV10 by independent particles, moved to HSE06's gap, without excitons, local fields, phonons or spin–orbit coupling", "program": "dft", "known_error": "We have no test on magnets, and in our tests on 54 other crystals with direct gaps over 1.2 eV, it missed the refractive index measured below the gap by 3% on average."}, "notes": ["In a magnet one shift for all transitions is crude, and those within an ion's own shell, which colour many such crystals, are missing. Local fields would lower the index and the absorption most for light polarised perpendicular to its layers. In our tests on four layered semiconductors, that index less the one within the layers was 0.2 to 0.6 too high, so a large birefringence may be half the real one, and a small one many times too small or of the wrong sign. If p, d or f levels of Re form a band edge, spin–orbit coupling mixes them, which can brighten a weak or forbidden transition, though not one that parity forbids, and can shrink the spread between polarisations.", "Spin–orbit coupling, which is left out, may change the gap and this spectrum.", "The onsets share the error of HSE06's gap. In our one test on a magnet of a 4d or 5d metal HSE06's gap was about 2 eV wider than the measured one, and in 44 magnetic insulators of 3d metals it missed by 0.7 eV on average.", "The remaining notes are on the crystal's structure and ground state.", "Without a U, the gap in r²SCAN+rVV10 of a compound with moments on an open d shell can be several times too narrow.", "With spin–orbit coupling a gap in r²SCAN+rVV10 is usually too narrow, so it needn't be nearer the real one than the gap without.", "The magnetic orders were compared without spin–orbit coupling, which is strong on Re, and can change which is lowest.", "r²SCAN+rVV10 can choose the wrong magnetic order, or give one to a crystal that really has none."], "caution": "Some of these results are doubtful; see the notes after them.", "values": {"refractive_index_at_long_wavelengths": 1.99, "electronic_permittivity": 3.97, "refractive_index_at_589_nm": 2.09, "refractive_index_at_589_nm_by_polarisation": {"across c": 2.09, "along c": 2.1}, "birefringence_at_long_wavelengths": 0.01, "birefringence_at_589_nm": 0.022, "abbe_number": 11, "onset_of_direct_absorption_at_1_per_μm_eV": 2.94, "onset_above_band_gap_eV": 0.18, "onset_of_direct_absorption_at_10_per_μm_eV": 3.12, "direct_absorption_at_589_nm_per_μm": 0, "efficiency_of_an_ideal_solar_cell_0.5_μm_thick_by_direct_absorption_percent": 4.5}, "structure": {"cell": {"a": 7.028, "c": 17.907}, "sites": [["Na", "6c", 0, 0, 0.3163], ["Re", "3a", 0, 0, 0], ["Br", "18f", 0.0315, 0.3059, 0.0826]], "relaxed_in": "r²SCAN+rVV10", "starting_structure": "a calculated one, made by putting other elements into a structure from the Materials Project or the Crystallography Open Database and relaxing it with the learned potential PET-OMat"}, "ground_state": {"method": "r²SCAN+rVV10", "program": "dft", "energy_above_hull_meV_per_atom": 0, "magnetic_order": "antiferromagnetic"}, "notes_on_the_results": {"notes": ["Every transition is moved up by 0.98 eV, which makes the least direct gap 2.86 eV, as in HSE06. The band gap in HSE06 is 2.76 eV, and without phonons nothing is absorbed between the two.", "The transition across r²SCAN+rVV10's least direct gap is forbidden or nearly so: its Kane energy 2|p|²/m is under 0.01 eV. The first transition at that point whose mean Kane energy is 1 eV or more lies 2.82 eV higher.", "Some polarisation reaches 1 per μm at 2.91 eV, and at 3.02 eV all of them do, a spread of 0.12 eV. By axis, it is first reached at 2.95 eV across c and 2.92 eV along c.", "Up to 10 eV, the mean ε₂, smoothed by 0.1 eV, has 5 peaks, of which the lowest in energy and the most prominent are 1.4 at 3.2 eV, 3.3 at 4.0 eV, 3.6 at 5.8 eV and 3.8 at 7.7 eV.", "Sunlight (AM1.5G) offers 3.4 mA/cm² above the band gap of 2.76 eV, of which a film 500 nm thick on a mirror, with no reflection at its front, absorbs 2.0 by direct transitions. With only the radiative loss of a perfect absorber with that gap, a film's efficiency would be 4.5%.", "The order of its spins splits polarisations that the given structure makes alike, so the spread of the onsets is unsure, and the birefringence may owe something to that order."]}, "run_times": {"this_property": ["HSE06 single point with band energies (18 atoms, 18 k-points, bands at 7 k-points, spin-polarised): 39 s on 32 vCPUs (AMD EPYC).", "r²SCAN+rVV10 single point with independent-particle optics (18 atoms, 108 k-points, 176 bands, k·p interpolation between the k-points, spin-polarised): 2.6 min on 16 vCPUs (Intel Xeon).", "r²SCAN+rVV10 single point with independent-particle optics (18 atoms, 108 k-points, 1 k-point for the optics, 44 empty bands, spin-polarised): 44 s on 16 vCPUs (AMD EPYC).", "Together these used 75 vCPU-minutes."]}}